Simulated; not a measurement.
{"formula": "Li2GaAlSe4", "space_group": "I-4", "property": "spin–orbit splittings at the band edges", "method": {"name": "r²SCAN with spin–orbit coupling", "program": "dft", "known_error": "In our tests on 11 semiconductors with no atom heavier than tellurium, r²SCAN's split-off energies were typically 5% under the measured ones (in Carrier and Wei, arXiv:cond-mat/0403409), while its gaps are usually too narrow, and its spin splittings have had only one test against measurement (Sakano et al., arXiv:1205.3005)."}, "notes": ["The bands, and so the gap, were made self-consistent with spin–orbit coupling, with no atom moved.", "The remaining notes are on the crystal's structure and ground state.", "The gap in r²SCAN is typically 20 to 30% too narrow, by our tests."], "structure": {"cell": {"a": 5.876, "c": 10.784}, "sites": [["Li", "2a", 0, 0, 0], ["Li", "2c", 0, 0.5, 0.25], ["Ga", "2b", 0, 0, 0.5], ["Al", "2d", 0, 0.5, 0.75], ["Se", "8g", 0.2289, 0.2508, 0.6262]], "relaxed_in": "r²SCAN", "starting_structure": "a calculated one from the Open Quantum Materials Database"}, "values": {"r²SCAN_gap_without_the_coupling_eV": 3.14, "r²SCAN_gap_with_the_coupling_eV": 3.06, "valence_top_at": "Γ", "conduction_bottom_at": "Γ", "valence_split_off_energy_eV": 0.39, "valence_spin_splitting_meV": 0, "valence_spin_splitting_coefficient_α_eV_Å": 0.14, "conduction_spin_splitting_meV": 0, "conduction_spin_splitting_coefficient_α_eV_Å": "under 0.05"}, "ground_state": {"method": "r²SCAN", "program": "dft", "energy_above_hull_meV_per_atom": 1, "magnetic_order": "none"}, "notes_on_the_results": {"notes": ["Without the coupling, the valence edge at Γ has three levels within 188 meV. With it, the second pair of levels there lies 143 meV lower than the first, and the third 484 meV lower. That fits one threefold level which the crystal field has split, with a split-off energy of 387 meV, though the levels' orbitals weren't examined.", "Without the coupling, the conduction edge isn't a threefold level that lies clear of the other bands, so it gets no split-off energy.", "Spins at the valence edge: the band's two branches lie within 1 meV of each other. Near Γ they part by 2αk, with a linear coefficient α of 0.14 eV Å across [0 0 1] and next to nothing along it. The spins turn the opposite way to k as k goes round the point, in Dresselhaus's pattern. Their component along any one axis makes up at most 50% of their squared length, with each direction of k weighted by its splitting squared. Rashba's pattern makes up 0% of the spins' squared length, with the same weights.", "Spins at the conduction edge: the band's two branches lie within 1 meV of each other. Near Γ they have no splitting that is linear in k, or one with a coefficient under 0.05 eV Å. The fit gives about 0.024, which is too small to be resolved here."]}, "run_times": {"this_property": ["r²SCAN+SOC single point with band energies (8 atoms, 4×4×4 k-mesh, with a search for the band edges over many further k-points): 13 s on 16 vCPUs (AMD EPYC)."]}}